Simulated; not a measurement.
{"formula": "Ga2SbSe4", "space_group": "P4/nnc", "property": "point defect", "of": {"defect": "Cl on Se's site"}, "method": {"name": "DD-RSH-CAM supercell at one k-point, with the atoms held where r²SCAN+rVV10 left them after a search in PBEsol, and corrected for its size", "program": "VASP 6.6.1, with our DFT code for the band gap and the permittivities, and pydefect 0.10.1 for the correction", "known_error": "Seventeen donors' levels were 0.19 eV from measured ones on average, but the six deeper than 0.1 eV were 0.4 off and the worst 1.7."}, "notes": ["Charges from +1 to −1 were calculated, in a supercell of 56 atoms whose images lie 10.8 Å apart. There, at one mean-value k-point, away from Γ, VASP relaxed eleven defect structures with PBEsol, and then, with r²SCAN+rVV10, the best at each charge that the defect held. A relaxation stops, often at its first step in the second functional, once it is predicted to gain under 4 meV more in the first or 8 meV in the second, and that gain is counted. One that runs out of steps may have up to 50 meV left. The size correction (after Kumagai and Oba) uses a static permittivity of 11 to 27 by axis.", "VASP then ran DD-RSH-CAM on four of the defect's structures and on the perfect cell, with the atoms held. Those are the states that were stable in r²SCAN or might become so, and the hybrid hasn't tested any other charge. The valence-band top is the perfect cell's highest level, moved by r²SCAN's step from its k-point to the true top, and the gap of 2.7 eV is DD-RSH-CAM's by our DFT code. These values leave out spin–orbit coupling, which narrows the ground state's gap by 0.07 eV. DD-RSH-CAM's share of exact exchange falls from 100% at short range to 12% at long range, which is the inverse of the crystal's electronic permittivity, and is half way between at 0.4 Å.", "Only the nearest neighbours are listed, so longer bonds may be left out.", "The remaining notes are on the crystal's structure and ground state.", "The gap in r²SCAN+rVV10 is typically 20 to 30% too narrow, by our tests."], "structure": {"origin_choice": 2, "cell": {"a": 7.666, "c": 12.523}, "sites": [["Ga", "4c", 0.25, 0.75, 0.75], ["Ga", "4d", 0.25, 0.75, 0], ["Sb", "4e", 0.25, 0.25, 0.128], ["Se", "16k", 0.0746, 0.585, 0.126]], "relaxed_in": "r²SCAN+rVV10", "starting_structure": "a guess, made by putting other elements into another crystal's structure, and relaxing or resizing it with learned potentials"}, "values": {"host_band_gap_eV": 2.71, "stable_charges": [1, -1], "transition_levels": [{"charges": "+1/-1", "above_valence_band_eV": 2.05, "below_conduction_band_eV": 0.66}]}, "ground_state": {"method": "r²SCAN+rVV10", "program": "our DFT code", "energy_above_hull_meV_per_atom": 0, "magnetic_order": "none"}, "notes_on_the_results": {"notes": ["As the Fermi level rises through the gap, the defect's charge goes from +1 to −1. (+1/−1) lies 2.05 eV above the valence-band top and 0.66 eV below the conduction-band bottom. It takes more than one electron at once (negative U), and there the charge 0 lies 0.13 eV higher.", "Counting from the valence-band top, the study from r²SCAN+rVV10's energies, in HSE06's gap of 2.5 eV, has (+1/−1) at 1.78 eV. That puts (+1/−1) 0.70 eV below HSE06's conduction-band bottom.", "At a charge of +1, it has 2 Ga at 2.40 Å, where Se had 2 Ga at 2.42 Å and 1 Sb at 2.90 Å (of which 1 Sb is now 3.23 Å away), and lies 0.3 Å off the site. At a charge of −1, it has 1 Ga at 2.27 Å, where Se had 2 Ga at 2.42 Å and 1 Sb at 2.90 Å (of which 1 Ga is now 2.85 Å away and 1 Sb is now 3.43 Å away), and lies 0.9 Å off the site, and one Ga atom has moved 0.9 Å off its site."]}, "run_times": {"this_property": ["Our DFT code, r²SCAN DFPT permittivity and Born charges with their ground state (28 atoms, 36 k-points, further k-points of its own for the field's response): 48 s on 16 vCPUs (Intel Xeon).", "Our DFT code, RPA@r²SCAN dielectric matrix at one q-point with its ground state (28 atoms, 1 k-point, 3,070 empty bands, 100 eV screening cutoff): 3.6 min on 16 vCPUs (Intel Xeon).", "Our DFT code, DD-RSH-CAM single point (28 atoms, 18 k-points): 6.7 min on 32 vCPUs (Intel Xeon).", "Our DFT code, DD-RSH-CAM's screened stand-in single point with band energies (28 atoms, 18 k-points, bands at 3 k-points): 6.0 min on 32 vCPUs (Intel Xeon).", "Our DFT code, r²SCAN single point (28 atoms, 18 k-points): 26 s on 4 vCPUs (Intel Xeon).", "Our DFT code, r²SCAN single point (28 atoms, 75 k-points): 8 s on 16 vCPUs (AMD EPYC).", "Our DFT code, r²SCAN single point with band energies (28 atoms, 18 k-points, bands at 24 k-points): 14 s on 16 vCPUs (AMD EPYC).", "Our DFT code, r²SCAN single point with band energies, 2 runs (28 atoms): 25 s (18 k-points, bands at 3 k-points) and 49 s (32 k-points, bands at 4 k-points) on 4 vCPUs (Intel Xeon).", "Our DFT code, HSE06 single point with band energies (28 atoms, 18 k-points, bands at 2 k-points): 3.5 min on 32 vCPUs (Intel Xeon).", "Our DFT code, r²SCAN DFPT Γ-point phonons, permittivity and Born charges with their ground state (28 atoms, 36 k-points, further k-points of its own for the field's response): 1.7 min on 16 vCPUs (AMD EPYC).", "pydefect, finite-size charge corrections, 28 runs: 2 to 6 s each on 4 vCPUs, summing to 92 s.", "Its runs, timed or not, include those on the perfect crystal, and the semilocal search for the defect's structures."]}}